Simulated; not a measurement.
{"material": "amorphous SiO₂/largely crystalline HfO₂ with an oxide layer of 75% Al and 25% Sc", "family": "dipole layers between amorphous silica and largely crystalline hafnia", "design": {"dopant": "Sc", "codopant": "Al", "share": 75}, "added_cations_1e14_per_cm2": {"Al": 5.44, "Sc": 1.81}, "method": "Learned potentials made this structure. NEP89 quenched the two films, and PET-MAD relaxed them, and then, with every mass set to 25 u, melted the middle of the stack at 5000 K, held it at 3200 K for 4.5 ps, cooled it to 1400 K in 9 ps and then to 100 K, and relaxed it. r²SCAN at 500 eV (PAW, Γ point, dipole correction) then relaxed it for up to 12 steps, towards 0.12 eV/Å. Atoms tagged 0 stayed where the potentials put them, and those tagged 2 moved as one body. The undoped stacks' and crystalline oxides' values were calculated beforehand in the DFT code, with the same PAW files. A threshold shift is the vacuum step of a blank, which is the same stack with a layer of HfO₂, less this stack's.", "check_against_measurements": "This method missed its check: for six elements, differences between mean shifts were 0.32 V off, where 0.25 was allowed and predicting no change gives 0.44. That supports a large change's direction, and not its size. The other quantities are unchecked. Measured with Al alone, in other stacks: +40 mV for each 10¹⁴/cm² (Suarez-Segovia et al., IEEE Electron Device Letters), and +0.12 V for 0.56 nm of its oxide (Zheng et al., IEEE Transactions on Electron Devices, 2022). Measured with Sc alone, in other stacks: −0.05 V for a whole film of its oxide, with fixed charge taken out (Adachi et al., ECS Transactions 11(4), 157, 2007).", "limits": "There is no silicon channel, gate metal or fixed charge, and the layer was put at the interface by hand. The potentials have no explicit long-range electrostatics. PET-MAD's energies favour large dipoles more than r²SCAN's do, so it probably exaggerates differences between layers. The slab's free faces can set its gap. The melt's height is fixed by an assumed volume for each oxide, which the added thickness mostly repeats.", "note": "This is one small glass. Its step scatters from glass to glass by 0.6 to 1.2 V, depending on the layer, so only the mean of many is a prediction. A state's shares are as the DFT code divides it among the atoms, and another division would give other shares.", "zero_of_the_shifts": "The blank only adds HfO₂ to HfO₂, which should shift nothing, yet its vacuum step lies 0.26 ± 0.05 V from that of the stack with no layer, for an unknown cause. So the zero of these shifts is unsure by about that much, and those from the blank were mostly more negative than the measured ones.", "threshold_shift_of_all_cells_V": {"mean": 0.098, "standard_error": 0.076, "cells": 128, "mean_from_the_stack_with_no_layer": 0.363}, "r2SCAN": {"vacuum_step_hafnia_less_silica_eV": -1.49, "slab_gap_eV": 4.237, "highest_filled_state_shares": {"O": 0.96, "Si": 0.02, "Hf": 0.02, "Al": 0.0, "Sc": 0.01}, "lowest_empty_state_shares": {"O": 0.4, "Si": 0.0, "Hf": 0.55, "Al": 0.0, "Sc": 0.04}, "threshold_shift_V": 0.514, "largest_force_left_eV_per_angstrom": 0.118, "dopants": {"Al": {"effective_coordination_number": 4.27, "oxygen_bond_angstrom": 1.793, "share_of_its_oxygens_on_Si": 0.52, "share_of_its_oxygens_on_Hf": 0.52}, "Sc": {"effective_coordination_number": 4.3, "oxygen_bond_angstrom": 2.042, "share_of_its_oxygens_on_Si": 0.33, "share_of_its_oxygens_on_Hf": 0.78}}, "Si_O_Si_bridges": 40, "oxygens_on_one_Si": 16, "O_O_bonds": 0}, "structure_from_the_learned_potentials": {"cell_angstrom": [10.5, 10.5, 29.0], "elements": "O O O O O O Si O Si Si Si O O O O O Si Si Si O O O O O O Si Si Si O O O Si O O O O Si O O O O Si O O O O Si Si O O Si Si O O Si O O O O O Si Si Si Si O O O Si O O O Si O O Hf O O Hf O Hf O O O Hf O Hf O O O O Hf O Hf Hf Hf Hf O O O O O O Hf O O O Hf O Hf O O O O Hf O O Hf Hf O O O Hf O O Hf O Hf O O O Hf Hf O O O Hf Hf O O O O Hf O O Al O O O Al O Al Sc O Al O O Al O O Sc Al O O O", "tags": "10111001101101000101001001100010000101111001000010001111001111100101010121112212222122111221211121121122211112112222121221122112211122122111222111111111111111111111", "positions_angstrom": [[7.966, 2.647, 10.024], [5.072, 6.774, 6.657], [4.382, 6.959, 10.135], [8.103, 4.336, 12.025], [0.968, 5.398, 12.94], [7.881, 7.636, 6.32], [1.552, 8.604, 6.663], [5.911, 8.768, 10.775], [3.313, 5.751, 9.923], [4.148, 9.952, 6.495], [7.347, 9.436, 10.907], [8.965, 6.711, 12.484], [2.979, 3.093, 6.564], [3.477, 2.153, 12.28], [3.766, 5.393, 8.387], [9.77, 1.144, 8.752], [4.413, 2.364, 6.796], [4.256, 9.563, 14.441], [8.202, 1.289, 9.156], [3.585, 4.538, 10.974], [1.189, 4.68, 8.146], [5.832, 3.13, 6.488], [2.054, 10.435, 12.286], [2.469, 7.542, 7.527], [9.342, 5.638, 5.599], [0.697, 4.872, 14.412], [3.519, 0.563, 11.999], [9.357, 4.074, 6.046], [6.7, 7.83, 8.512], [0.802, 9.751, 7.526], [1.706, 6.228, 10.031], [0.252, 5.694, 9.007], [4.373, 0.968, 5.948], [9.897, 6.681, 8.007], [2.63, 5.498, 6.064], [6.873, 6.285, 10.727], [3.447, 0.871, 8.949], [10.162, 5.72, 15.311], [0.693, 9.921, 10.136], [5.793, 3.216, 11.589], [6.557, 5.987, 13.365], [7.42, 2.819, 6.768], [1.883, 1.278, 8.766], [4.178, 4.2, 13.568], [0.444, 3.66, 5.958], [4.423, 2.023, 8.384], [1.805, 4.212, 6.69], [0.62, 0.262, 8.765], [8.638, 8.571, 10.518], [3.784, 10.035, 8.088], [9.432, 7.019, 6.467], [6.34, 7.835, 6.934], [4.485, 10.177, 12.935], [9.924, 5.429, 10.32], [5.949, 7.377, 9.964], [2.168, 4.84, 15.272], [8.34, 2.939, 5.36], [7.462, 1.465, 7.701], [4.876, 8.102, 14.687], [3.856, 0.444, 10.437], [4.288, 3.546, 12.075], [7.574, 5.844, 12.143], [3.623, 4.058, 15.086], [3.541, 6.37, 7.112], [8.438, 3.956, 7.444], [7.362, 0.232, 9.99], [2.795, 9.296, 5.79], [7.418, 2.97, 11.526], [5.598, 9.187, 6.37], [0.506, 8.055, 11.918], [0.24, 7.899, 5.923], [0.803, 9.669, 11.711], [7.865, 3.139, 21.622], [3.761, 4.865, 19.954], [2.379, 6.67, 19.532], [6.484, 4.873, 19.675], [7.864, 10.14, 21.623], [4.026, 1.385, 22.119], [9.014, 3.154, 18.04], [1.361, 6.634, 23.214], [7.909, 1.387, 23.579], [10.393, 6.636, 21.82], [10.392, 3.136, 21.822], [7.546, 3.035, 19.478], [2.656, 4.885, 23.59], [1.361, 3.134, 23.215], [1.336, 8.476, 19.89], [6.182, 6.574, 17.793], [6.425, 1.171, 19.556], [7.908, 4.886, 23.578], [6.616, 3.134, 23.209], [3.83, 8.489, 19.923], [9.278, 4.885, 22.107], [2.372, 3.182, 19.541], [4.965, 4.866, 18.204], [7.654, 10.058, 19.469], [0.215, 1.384, 23.635], [0.832, 6.683, 18.093], [8.351, 0.321, 14.944], [5.469, 1.384, 23.64], [1.01, 3.444, 17.659], [7.615, 7.549, 15.478], [1.362, 10.134, 23.215], [0.214, 4.886, 23.636], [2.615, 6.638, 21.633], [6.518, 8.303, 19.796], [10.259, 4.922, 18.386], [9.01, 4.927, 19.974], [2.849, 0.387, 16.312], [10.391, 10.134, 21.824], [1.659, 9.746, 17.744], [4.046, 0.137, 18.033], [5.139, 10.134, 21.827], [6.615, 6.633, 23.208], [2.656, 1.388, 23.592], [5.468, 8.383, 23.64], [8.066, 9.443, 16.211], [9.279, 1.385, 22.107], [1.252, 1.4, 19.445], [2.614, 3.139, 21.632], [7.866, 6.638, 21.622], [7.57, 6.568, 19.419], [3.709, 6.636, 18.073], [2.656, 8.387, 23.589], [4.028, 8.384, 22.118], [9.078, 8.347, 19.754], [0.08, 8.543, 18.294], [5.468, 4.884, 23.64], [7.908, 8.386, 23.577], [3.691, 3.045, 18.092], [2.613, 10.155, 19.537], [10.26, 1.554, 18.13], [0.214, 8.383, 23.637], [5.139, 3.134, 21.827], [6.694, 9.577, 17.645], [6.616, 10.133, 23.209], [9.279, 8.384, 22.107], [9.179, 10.299, 17.898], [3.76, 1.476, 20.068], [7.63, 9.505, 12.559], [5.14, 6.634, 21.826], [4.026, 4.884, 22.119], [2.614, 10.14, 21.633], [6.083, 3.035, 18.059], [9.171, 8.435, 12.177], [0.301, 3.324, 14.614], [9.815, 8.372, 16.375], [8.784, 6.218, 17.726], [8.49, 0.441, 13.251], [1.227, 4.877, 19.798], [0.235, 6.251, 11.658], [5.135, 8.268, 18.321], [7.867, 1.807, 12.506], [9.099, 6.792, 16.066], [9.985, 10.122, 12.588], [8.98, 1.36, 19.928], [4.922, 1.695, 18.631], [0.91, 1.266, 16.415], [3.063, 2.538, 15.517], [5.876, 6.524, 15.064], [1.334, 2.911, 15.937], [4.747, 0.166, 15.52], [4.746, 4.819, 16.001], [2.654, 9.564, 14.89]]}, "structure_after_r2SCAN": {"cell_angstrom": [10.5, 10.5, 29.0], "elements": "O O O O O O Si O Si Si Si O O O O O Si Si Si O O O O O O Si Si Si O O O Si O O O O Si O O O O Si O O O O Si Si O O Si Si O O Si O O O O O Si Si Si Si O O O Si O O O Si O O Hf O O Hf O Hf O O O Hf O Hf O O O O Hf O Hf Hf Hf Hf O O O O O O Hf O O O Hf O Hf O O O O Hf O O Hf Hf O O O Hf O O Hf O Hf O O O Hf Hf O O O Hf Hf O O O O Hf O O Al O O O Al O Al Sc O Al O O Al O O Sc Al O O O", "tags": "10111001101101000101001001100010000101111001000010001111001111100101010121112212222122111221211121121122211112112222121221122112211122122111222111111111111111111111", "positions_angstrom": [[8.026, 2.684, 9.98], [5.072, 6.774, 6.657], [4.415, 6.984, 10.122], [8.073, 4.378, 12.055], [1.253, 5.544, 12.851], [7.881, 7.636, 6.32], [1.552, 8.604, 6.663], [5.967, 8.776, 10.813], [3.341, 5.779, 9.92], [4.148, 9.952, 6.495], [7.397, 9.462, 10.94], [9.117, 6.737, 12.425], [2.979, 3.093, 6.564], [3.536, 2.228, 12.318], [3.766, 5.393, 8.387], [9.77, 1.144, 8.752], [4.413, 2.364, 6.796], [4.69, 9.905, 14.481], [8.202, 1.289, 9.156], [3.609, 4.567, 10.964], [1.189, 4.68, 8.146], [5.832, 3.13, 6.488], [2.2, 10.418, 12.328], [2.469, 7.542, 7.527], [9.342, 5.638, 5.599], [1.12, 5.168, 14.382], [3.625, 0.636, 12.015], [9.357, 4.074, 6.046], [6.7, 7.83, 8.512], [0.802, 9.751, 7.526], [1.729, 6.266, 10.014], [0.252, 5.694, 9.007], [4.373, 0.968, 5.948], [9.897, 6.681, 8.007], [2.63, 5.498, 6.064], [6.912, 6.32, 10.76], [3.447, 0.871, 8.949], [10.679, 6.105, 15.286], [0.772, 9.948, 10.141], [5.823, 3.2, 11.424], [6.781, 6.25, 13.445], [7.42, 2.819, 6.768], [1.883, 1.278, 8.766], [4.517, 4.324, 13.478], [0.444, 3.66, 5.958], [4.423, 2.023, 8.384], [1.805, 4.212, 6.69], [0.62, 0.262, 8.765], [8.688, 8.611, 10.521], [3.784, 10.035, 8.088], [9.432, 7.019, 6.467], [6.34, 7.835, 6.934], [4.713, 10.334, 12.892], [9.98, 5.418, 10.344], [5.985, 7.398, 9.982], [2.624, 5.174, 15.171], [8.34, 2.939, 5.36], [7.462, 1.465, 7.701], [5.412, 8.524, 14.888], [3.885, 0.5, 10.44], [4.382, 3.593, 12.03], [7.676, 5.925, 12.162], [4.078, 4.384, 15.03], [3.541, 6.37, 7.112], [8.438, 3.956, 7.444], [7.366, 0.251, 10.008], [2.795, 9.296, 5.79], [7.45, 3.017, 11.467], [5.598, 9.187, 6.37], [0.614, 8.109, 11.908], [0.24, 7.899, 5.923], [0.928, 9.713, 11.712], [8.447, 3.52, 21.61], [4.338, 5.24, 19.93], [2.948, 7.056, 19.524], [7.043, 5.257, 19.634], [8.446, 10.521, 21.611], [4.608, 1.767, 22.107], [9.578, 3.534, 18.059], [1.942, 7.016, 23.202], [8.49, 1.769, 23.567], [10.974, 7.018, 21.808], [10.974, 3.517, 21.81], [8.105, 3.41, 19.467], [3.237, 5.266, 23.578], [1.943, 3.516, 23.203], [1.904, 8.856, 19.9], [6.74, 6.922, 17.697], [6.992, 1.544, 19.535], [8.49, 5.268, 23.565], [7.197, 3.515, 23.197], [4.404, 8.867, 19.896], [9.86, 5.267, 22.095], [2.944, 3.563, 19.536], [5.513, 5.223, 18.175], [8.207, 10.422, 19.463], [0.796, 1.766, 23.623], [1.41, 7.068, 18.098], [8.704, 0.591, 14.871], [6.05, 1.765, 23.628], [1.57, 3.821, 17.676], [8.192, 7.924, 15.445], [1.943, 10.515, 23.203], [0.796, 5.267, 23.624], [3.196, 7.02, 21.621], [7.074, 8.65, 19.768], [10.835, 5.313, 18.395], [9.578, 5.325, 19.968], [3.355, 0.796, 16.318], [10.973, 10.516, 21.812], [2.183, 10.158, 17.78], [4.6, 0.518, 17.997], [5.721, 10.516, 21.815], [7.197, 7.015, 23.196], [3.237, 1.769, 23.58], [6.05, 8.765, 23.628], [8.62, 9.802, 16.228], [9.86, 1.766, 22.095], [1.827, 1.786, 19.467], [3.195, 3.521, 21.62], [8.448, 7.02, 21.61], [8.134, 6.938, 19.405], [4.27, 7.004, 18.057], [3.238, 8.768, 23.577], [4.609, 8.766, 22.106], [9.639, 8.736, 19.757], [0.646, 8.922, 18.303], [6.05, 5.266, 23.628], [8.489, 8.768, 23.565], [4.255, 3.411, 18.079], [3.189, 10.536, 19.533], [10.815, 1.925, 18.169], [0.796, 8.765, 23.625], [5.721, 3.516, 21.815], [7.233, 9.942, 17.639], [7.197, 10.515, 23.197], [9.861, 8.766, 22.095], [9.72, 10.68, 17.901], [4.349, 1.852, 20.051], [7.741, 9.558, 12.576], [5.721, 7.015, 21.814], [4.608, 5.266, 22.107], [3.195, 10.522, 21.621], [6.65, 3.404, 18.041], [9.281, 8.479, 12.16], [0.691, 3.652, 14.703], [10.386, 8.75, 16.387], [9.359, 6.616, 17.727], [8.615, 0.529, 13.176], [1.796, 5.259, 19.805], [0.379, 6.308, 11.602], [5.692, 8.627, 18.278], [7.901, 1.84, 12.428], [9.664, 7.185, 16.065], [10.094, 10.188, 12.54], [9.541, 1.733, 19.93], [5.489, 2.063, 18.6], [1.396, 1.628, 16.44], [3.519, 2.899, 15.552], [6.387, 6.907, 15.198], [1.803, 3.27, 15.956], [5.192, 0.651, 15.387], [5.195, 5.161, 15.936], [3.12, 9.868, 15.015]]}, "run_times": ["melt and quench of 2 cells with the learned potential PET-MAD, 64 runs (164 atoms): 2,439 to 7,395 s each on 4 vCPUs (AMD EPYC, Intel Xeon).", "r²SCAN relaxation, 128 runs (164 atoms): 96 to 941 s each on 16 vCPUs (AMD EPYC, Intel Xeon).", "HSE06 single point, 4 runs (164 atoms): 360 to 808 s each on 16 vCPUs (AMD EPYC, Intel Xeon)."]}